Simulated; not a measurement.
{"property": "capture of carriers at a defect's level", "host": "monoclinic HfO₂", "formula": "HfO2", "space_group": "P2_1/c", "defect": "Al on a site of Hf next to Ti on a site of Hf", "symbol": "Al_Hf–Ti_Hf", "level": "(-2/-3)", "series": ["Capture at the levels of Al_Hf–Ti_Hf in monoclinic HfO₂", "Capture at the (-2/-3) level of Al_Hf in monoclinic HfO₂, alone and with a neighbouring defect", "Capture at the (-2/-3) level of Ti_Hf in monoclinic HfO₂, alone and with a neighbouring defect"], "method": "Every value is calculated by DFT, and not measured, in our plane-wave PAW DFT code. Each is under its method's name: the screened hybrid HSE06; DD-r²SCAN, which is r²SCAN with a share of 1/ε∞ = 0.22 of unscreened exact exchange; the middle-range hybrid HISS; or plain r²SCAN, whose gap is too narrow. The cell has 144 sites, on r²SCAN's lattice, with one mean-value k-point and smooth cutoffs centred on 510 eV (HSE06 and HISS) and 540 eV (DD-r²SCAN and r²SCAN). Each charge's start came from a search of many sites, shapes and spins in r²SCAN and HSE06, on an earlier build. HSE06 relaxed those starts. To find two states that a downhill path joins, one charge's structure is then given the other charge and relaxed. Each method relaxed both states at those spins, and followed each along the line through the minima, with closed shells kept unpolarised. Lower electronic states were searched for at both minima's structures, and not at the other points. The points take a looser SCF tolerance than the default, which moved a test's energy by under 0.2 meV. Where the carrier leaves its orbital on the defect, the difference of the two curves is extended as a straight line. Levels have Kumagai and Oba's correction (Phys. Rev. B 89, 195205), and count from that method's own band edges. The ions beyond the cell are added, as a second vibration that a point charge displaces, to the relaxation energies, Huang–Rhys factors, light, barriers and cross-sections. Cross-sections follow Alkauskas, Yan and Van de Walle (Phys. Rev. B 90, 075202), on each method's anharmonic curves. All take HSE06's electron–phonon coupling with the bands within 26 meV of the edge, uncorrected for the cell's charge, and a point charge's Sommerfeld factor at HSE06's harmonic mean mass. That analysis is by our own code. There is no spin–orbit coupling, dispersion term, vibrational entropy or narrowing of the gap by vibrations.", "lab_check": {"result": "This kind missed most of the marks that were set before it was compared with measurements. Only its levels passed. The figures are HSE06's, mostly for Si, Ge and GaN, and no gate oxide or silicon nitride was checked.", "levels": "Passed in HSE06 and DD-r²SCAN, and missed in the other two. 55 of 57 were found, and missed by 0.13 eV on average (10% of the gap), and by up to 0.67. DD-r²SCAN's missed by 0.13, HISS's by 0.18 and r²SCAN's by 0.28. Differences within a host missed by 0.14 eV, which is 90% of their mean size, though those over 0.2 eV had the right sign in 93% of pairs. The only three in oxides (Ga₂O₃ and ZnO) were all about 0.4 eV too shallow (34 to 71% of their depth). HSE06's gaps of GaN and AlN are 8% too narrow, and the other hybrids' 5 to 16% too wide. Oxides' gaps may be further off.", "relaxation_energies": "Missed. 20 were too large by 0.17 eV on average (53% of the measured mean), as an offset and not a factor, and the other hybrids' were larger still. In GaN about 0.07 eV of that comes from how the measured ones are defined. Changes within a host were good to 28%, and those over 0.1 eV had the right sign in 96% of pairs. Ten phonon energies were 37% too low, largely as they leave out the ions beyond the cell.", "light": "Missed. All 16 energies were too low, by 0.45 eV on average (17%; DD-r²SCAN's missed by 12% and HISS's by 11%) and by up to 1.3 in ZnO, though changes over 0.2 eV within a host all had the right sign. Ten widths in GaN were within 11% on average, but their order was unreliable.", "cross_sections": "Missed badly. 30 of 44 got a value. The 16 that release under three times their relaxation energy were off by a median factor of 10, and by up to 10⁵. The other 14 were off by a median factor of about 6,000, and by up to 10¹⁰ or more, nearly all too low, as were all 7 at attractive centres.", "barriers": "Missed. The cross-sections' own had a value for only 11, which missed by 0.02 eV on average, or as much as their size. Of the 16 classical barriers on the curves, 8 were under 0.1 eV, and the rest were 0.12 to 2.3 eV. So a high barrier or a small cross-section here doesn't show that the real capture is slow."}, "known_error": "A random sample, of 69 levels of 25 defects, was repeated in HSE06 in a cell about twice as large, at one k-point. In gaps over 2 eV the levels moved by 0.3% of the gap on average, the relaxation energies by 1.5% of their mean and the barriers by 5% of theirs. In narrower gaps those were 1.3%, 7% and 27%, the last mostly in a few cases. Cross-sections typically moved under twofold, but at worst by over 10⁵ (in Ge). By the later, fuller set of those repeats, about one in nine distances between the minima, and one in seven Huang–Rhys factors, moved by 10% or more. Searching 26 crossings in all coordinates changed their barriers by about 20% of their mean, and lowered 5 by over 0.1 eV. In a small cell, VASP's HSE06 repeated 172 sums of the two relaxation energies to 0.3% of their mean in the wider gaps, and to 0.5% in the narrower. In one more it ended in another electronic state, and was 55% higher. A barrier that rests on an extended curve is rough. Searching 61 defects again, with three times the random moves, found a lower state at 7 of their 183 stable charges (4%).", "definitions": "Q is the mass-weighted distance along the straight line from the higher charge's minimum (x = 0) to the lower's (x = 1). A charge's relaxation energy is its energy at the other's structure above its own minimum. Its phonon energy is from the cell's curvature along Q about that minimum, and its Huang–Rhys factor counts the phonons in its relaxation. A barrier on the curves is the least classical energy at which the two states meet, with the carrier at its band's edge. Tunnelling or a crossing off the line can make a real activation energy far lower, and a repulsive centre's field adds to it. Marcus's is (released − λ)²/4λ, for the mean relaxation energy λ, where the two are within twofold. A capture is inverted if it releases more than the final charge's relaxation energy. Light's energies are vertical ones, between the level and that band's edge. They're given where they lie in the gap and both charges keep the carrier on the defect, and don't show that it glows. A width is at half height, for a Gaussian. It takes one vibration along the line for all those in the cell, and so is narrower than they would give wherever soft and stiff ones both take part. A cross-section is for direct capture by many phonons alone, into one final structure, and is the coefficient over √(3kT/m), with the density-of-states mass. It leaves out capture through excited or hydrogen-like states, other vibrations, Auger capture and light, so a real one can be far larger. The carrier is taken to be in its band, though many oxides trap holes by themselves. A host's atom between the sites, with an empty site beside it, has sometimes just swung aside by about 1 Å, with its bonds whole. A small v is a vacancy.", "notes_with_values_in_HSE06_unless_they_name_another_method": ["In this host HSE06 traps a hole with no defect, about 0.11 eV from its band's edge. So a defect binds one only by as much as its level is deeper than that."], "band_gap_eV": {"HSE06": 5.72, "DD-r²SCAN": 6.58, "HISS": 6.58, "r²SCAN": 4.59}, "level_above_valence_band_eV": {"HSE06": 5.39, "DD-r²SCAN": 5.74, "HISS": 5.94, "r²SCAN": 4.53}, "distance_between_the_minima_u½Å": {"HSE06": 1.6, "DD-r²SCAN": 1.58, "HISS": 1.61, "r²SCAN": 1.42}, "longest_move_of_an_atom_Å": {"HSE06": 0.13, "DD-r²SCAN": 0.12, "HISS": 0.13, "r²SCAN": 0.1}, "part_of_each_relaxation_energy_from_ions_beyond_the_cell_eV": 0.28, "states": [{"charge": -2, "net_spin_μB": 1, "structure_in_HSE06": "One Al lies on a 7-fold site of Hf, with 6 O at 1.86 to 2.17 Å. One Ti lies on a 7-fold site of Hf, with 7 O at 2.00 to 2.53 Å. Those two atoms are 4.05 Å apart.", "relaxation_energy_eV": {"HSE06": 0.97, "DD-r²SCAN": 1.02, "HISS": 1.09, "r²SCAN": 0.79}, "phonon_energy_meV": {"HSE06": 49, "DD-r²SCAN": 51, "HISS": 53, "r²SCAN": 47}, "Huang_Rhys_factor": {"HSE06": 17.0, "DD-r²SCAN": 18.0, "HISS": 19.0, "r²SCAN": 14.0}}, {"charge": -3, "net_spin_μB": 2, "structure_in_HSE06": "One Al lies on a 7-fold site of Hf, with 6 O at 1.86 to 2.17 Å. One Ti lies on a 7-fold site of Hf, with 7 O at 2.11 to 2.48 Å. Those two atoms are 3.99 Å apart.", "relaxation_is_a_rough_one_from_an_extended_curve_in": "r²SCAN", "relaxation_energy_eV": {"HSE06": 0.87, "DD-r²SCAN": 0.96, "HISS": 1.05, "r²SCAN": 0.65}, "phonon_energy_meV": {"HSE06": 45, "DD-r²SCAN": 48, "HISS": 49, "r²SCAN": 41}, "Huang_Rhys_factor": {"HSE06": 16.0, "DD-r²SCAN": 18.0, "HISS": 19.0, "r²SCAN": 12.0}}], "electron_capture": {"reaction": "Al_Hf–Ti_Hf(-2) + e⁻ → Al_Hf–Ti_Hf(-3)", "centre": "repulsive", "energy_released_eV": {"HSE06": 0.33, "DD-r²SCAN": 0.84, "HISS": 0.63, "r²SCAN": 0.05}, "barrier_on_the_curves_eV": {"DD-r²SCAN": 0.0, "HISS": 0.04}, "Marcus's_barrier_eV": {"HSE06": 0.1, "DD-r²SCAN": 0.01, "HISS": 0.04, "r²SCAN": 0.15}, "absorbed_light_that_frees_the_carrier_eV": {"HSE06": 1.3, "DD-r²SCAN": 1.86, "HISS": 1.72, "r²SCAN": 0.84}, "doubts_on_the_cross_section": "In HISS the curves cross close to the minimum at which the coupling was taken, where a coupling that is linear in the move vanishes, so the cross-section may be off tenfold or more, mostly by being too small.", "direct_multiphonon_cross_section_at_300_K_cm²": {"HSE06": 7.8e-19, "HISS": 1.6e-18, "r²SCAN": 1.7e-19}, "its_range_among_the_hybrids_in_decades": 0.3, "in_HSE06": {"coupling_eV_per_u½Å": 0.36, "coupling_taken_at": "Al_Hf–Ti_Hf(-2)", "Sommerfeld_factor_at_300_K": 0.00016, "coefficient_at_300_K_cm³_per_s": 7.3e-12, "cross_section_cm²": {"150 K": 2.3e-20, "450 K": 5e-18}, "its_activation_energy_near_300_K_eV": 0.13}}, "hole_capture": {"reaction": "Al_Hf–Ti_Hf(-3) + h⁺ → Al_Hf–Ti_Hf(-2)", "centre": "attractive", "energy_released_eV": {"HSE06": 5.39, "DD-r²SCAN": 5.74, "HISS": 5.94, "r²SCAN": 4.53}, "barrier_rests_on_an_extended_curve_in": "HSE06, DD-r²SCAN, HISS and r²SCAN", "barrier_on_the_curves_eV": {"HSE06": "over 2.5", "DD-r²SCAN": "over 2.5", "HISS": "over 2.5", "r²SCAN": "over 2.5"}, "Marcus's_barrier_eV": {"HSE06": "over 2.5", "DD-r²SCAN": "over 2.5", "HISS": "over 2.5", "r²SCAN": "over 2.5"}, "emitted_light_eV": {"HSE06": 4.42, "DD-r²SCAN": 4.72, "HISS": 4.85, "r²SCAN": 3.75}, "its_width_at_0_K_eV": {"HSE06": 0.55, "DD-r²SCAN": 0.57, "HISS": 0.59, "r²SCAN": 0.52}, "doubts_on_the_cross_section": "In HSE06 the capture releases over three times its relaxation energy, where one vibration gives far too little, and other routes usually take over. An attractive centre often captures much faster through its hydrogen-like states.", "direct_multiphonon_cross_section_at_300_K_cm²": {"HSE06": "under 1e-24", "DD-r²SCAN": "under 1e-24", "HISS": "under 1e-24", "r²SCAN": "under 1e-24"}, "in_HSE06": {"coupling_eV_per_u½Å": 0.03, "coupling_taken_at": "Al_Hf–Ti_Hf(-2)", "Sommerfeld_factor_at_300_K": 45.0}}, "agreement_between_methods": {"the_level_lies": {"in the gap's upper half": "HSE06, DD-r²SCAN, HISS and r²SCAN"}, "the_lower_barrier_on_the_curves_is": {"the electron's": "HSE06, DD-r²SCAN, HISS and r²SCAN"}, "the_electron's_capture_is": {"not inverted": "HSE06, DD-r²SCAN, HISS and r²SCAN"}, "the_hole's_capture_is": {"inverted": "HSE06, DD-r²SCAN, HISS and r²SCAN"}, "range_of_λ_among_the_hybrids_as_percent_of_its_mean": 15}, "atoms_in_HSE06": {"orbital_that_takes_the_carrier": "By Löwdin's projections at x = 0.5 and one k-point, which can make like atoms differ, it has 80% on Ti1 (mostly d), and 2% on the half of the atoms that is furthest from the defect.", "bonds_and_near_distances_that_change_most_Å_from_-2_to_-3": ["O5–Ti1 1.998 → 2.158", "O7–Ti1 2.045 → 2.165", "O6–Ti1 2.022 → 2.111", "O9–Ti1 2.159 → 2.242", "Hf2–O10 2.234 → 2.159", "Hf1–O5 2.037 → 1.973"], "columns": "atom | place at x = 0, in Å from the defect's middle | move to x = 1, in Å | moments at x = 0 and 1, in μB | Bader charges likewise", "nearest_atoms": ["Al1 | -0.18 -1.48 1.37 | 0.00 -0.01 -0.01 | 0.00 0.00 | 2.59 2.59", "Ti1 | 0.18 1.48 -1.37 | -0.09 -0.06 0.01 | 0.88 1.59 | 2.09 1.65", "O1 | 1.36 -0.46 1.52 | -0.01 0.00 0.00 | 0.00 0.00 | -1.46 -1.46", "O2 | 0.75 -2.94 0.51 | 0.00 0.00 0.00 | 0.00 0.00 | -1.47 -1.47", "O3 | 0.44 -2.18 3.07 | 0.00 0.00 0.00 | 0.00 0.00 | -1.44 -1.44", "O4 | -0.98 -0.35 -0.06 | -0.02 -0.04 0.00 | 0.00 0.02 | -1.48 -1.49", "O5 | 1.28 2.96 -2.15 | 0.02 0.07 0.00 | 0.01 0.03 | -1.34 -1.35", "O6 | 1.85 0.37 -1.12 | 0.04 -0.02 0.01 | 0.02 0.02 | -1.34 -1.35", "O7 | 0.85 2.11 0.46 | 0.03 0.05 0.06 | 0.00 0.02 | -1.34 -1.35", "O8 | -1.77 -2.59 2.08 | 0.00 0.00 0.00 | 0.00 0.00 | -1.48 -1.48", "O9 | -1.44 2.54 -0.41 | -0.10 0.05 0.07 | 0.01 0.03 | -1.41 -1.43", "O10 | -0.51 0.00 -2.79 | -0.04 -0.07 -0.07 | 0.01 0.03 | -1.41 -1.42", "O11 | -1.35 0.00 2.44 | 0.01 0.00 0.00 | 0.00 0.00 | -1.44 -1.44", "O12 | -1.04 2.54 -3.06 | -0.05 0.02 -0.02 | 0.00 0.02 | -1.40 -1.41", "Hf1 | 2.98 4.04 -1.85 | -0.01 0.00 -0.01 | 0.00 0.01 | 2.76 2.74", "Hf2 | 0.56 -1.53 -4.01 | -0.01 0.00 -0.01 | 0.00 0.01 | 2.76 2.76"]}, "curves_in_HSE06": {"columns": "x | Q in u½Å | the cell's energy in eV above its own minimum, of Al_Hf–Ti_Hf(-2) | of Al_Hf–Ti_Hf(-3). Brackets mark a point that the curve leaves out, as one charge's electrons are changing their state there or before it, and a dash one that wasn't obtained.", "points": ["-1.77 | -2.83 | 2.600 | –", "-1.32 | -2.11 | 1.412 | –", "-0.88 | -1.41 | 0.612 | –", "-0.44 | -0.71 | 0.149 | (0.937)", "0.00 | 0.00 | 0.000 | 0.584", "0.25 | 0.40 | 0.045 | 0.339", "0.50 | 0.80 | 0.177 | 0.153", "0.75 | 1.20 | 0.392 | 0.038", "1.00 | 1.60 | 0.685 | 0.000", "1.48 | 2.37 | (1.444) | 0.140", "1.99 | 3.19 | – | 0.596", "2.52 | 4.05 | – | 1.394", "3.10 | 4.96 | – | 2.593"]}, "host_crystal": {"primitive_cell_Å": ["5.1136 0.0000 -0.0068", "0.0000 5.1816 0.0000", "-0.8647 0.0000 5.2237"], "supercell_matrix": [[-1, 2, -1], [1, 2, 1], [2, -1, -1]], "nearest_image_Å": 12.4, "means_over_directions_in_r²SCAN": {"optical_permittivity": 4.55, "static_permittivity": 17.6, "mean_longitudinal_optical_phonon_meV": 83}, "masses_of_one_band_and_valley_in_HSE06": {"electron": {"density_of_states": 1.6, "harmonic_mean": 1.3}, "hole": {"density_of_states": 3.1, "harmonic_mean": 2.7}}}, "notes_on_the_results": {"notes_with_values_in_HSE06_unless_they_name_another_method": ["In the search for starts this pair at -2 and -3 lay above its separated parts at every Fermi level, so there it isn't bound, and would last only while they can't move."]}, "run_times": ["HSE06 relaxation and search for lower electronic states in our DFT code, 3 runs (144 atoms): 47 to 58 s each on one H100.", "HSE06 in our DFT code: both charges' relaxations, the points of both curves, and the searches for lower electronic states (144 atoms): 340 s on one H100.", "HSE06 relaxation of the perfect supercell, and band edges in the primitive cell, in our DFT code (144 atoms): 19 s on one H200.", "HSE06 electron–phonon couplings with the band edges in our DFT code (144 atoms): 162 s on one H100.", "DD-r²SCAN in our DFT code: both charges' relaxations, the points of both curves, and the searches for lower electronic states (144 atoms): 448 s on one H100.", "DD-r²SCAN relaxation of the perfect supercell, and band edges in the primitive cell, in our DFT code (144 atoms): 17 s on one H200.", "HISS in our DFT code: both charges' relaxations, the points of both curves, and the searches for lower electronic states (144 atoms): 433 s on one H100.", "HISS relaxation of the perfect supercell, and band edges in the primitive cell, in our DFT code (144 atoms): 49 s on one H200.", "r²SCAN in our DFT code: both charges' relaxations, the points of both curves, and the searches for lower electronic states (144 atoms): 1,698 s on 32 vCPUs (AMD EPYC 9755).", "r²SCAN relaxation of the perfect supercell, and band edges in the primitive cell, in our DFT code (144 atoms): 20 s on 32 vCPUs (AMD EPYC)."]}